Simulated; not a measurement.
{"formula": "BaSrNiRh", "space_group": "R3m", "property": "optical response and colour of a metal", "method": {"name": "r²SCAN+rVV10", "program": "dft", "known_error": "In our tests on 21 metals, its reflectance near 633 nm missed the measured one by 4 percentage points in the median, but by 19 to 28 in copper, TiN and AuAl₂, and in an earlier test by 38 in VN."}, "notes": ["The spectrum is that of independent particles, without local fields or spin–orbit coupling. The free electrons' damping isn't calculated, but taken as 0.1 eV. The transitions between bands are smeared by 0.1 eV, and their lifetimes, which would smooth peaks and dips, are left out.", "A reflectance is a flat surface's at normal incidence, and the colour is that of its mirror reflection in daylight. They and ε are means over polarisations. The film is free-standing and has that mean ε, and the sunlight is AM1.5G. The sphere is far smaller than the wavelength, and a value for a range is a mean over photon energy. The dip is the lowest clear local minimum from 390 to 750 nm, and its place is only rough.", "These are the figures of the magnetic order that is given, and can change much with that order. The plasma energy and colour can be far off if the moments are false. Local fields would change ε most for light polarised perpendicular to its layers.", "The lowest plasmon is taken as the first energy at which ε₁ rises through zero with an ε₂ under 2, or under 5 if that zero is sharp. The strongest peak of energy loss can lie far higher."], "caution": "The crystal's structure or ground state is in some doubt; see the notes after the results.", "structure": {"cell": {"a": 4.221, "c": 24.45}, "sites": [["Ba", "3a", 0, 0, 0], ["Sr", "3a", 0, 0, 0.1627], ["Ni", "3a", 0, 0, 0.7513], ["Rh", "3a", 0, 0, 0.4169]], "relaxed_in": "r²SCAN+rVV10", "starting_structure": "a calculated one from the Alexandria database"}, "values": {"unscreened_plasma_energy_of_free_electrons_eV": 2.31, "least_unscreened_plasma_energy_over_polarisations_eV": 1.64, "polarisation_of_plasmon_and_onset": "across c", "lowest_plasmon_eV": 6.91, "interband_onset_eV": null, "reflectance_percent": {"450 nm": 45, "550 nm": 48, "633 nm": 45, "650 nm": 47}, "permittivity_at_633_nm": {"ε1": 0.74, "ε2": 13}, "dip_in_reflectance": {"wavelength_nm": 600, "reflectance_percent": 42}, "interband_ε2": {"0.5 eV": 15, "0.75 eV": 21, "1 eV": 25, "1.25 eV": 21, "1.5 eV": 17, "2 eV": 12, "3 eV": 10, "5 eV": 3.4}, "colour_CIELAB": {"L*": 74, "a*": -5, "b*": 0, "C*": 5}, "sunlight_absorbed_by_an_opaque_piece_percent": 51, "daylight_through_a_10_nm_film_percent": 31, "width_of_hyperbolic_range_eV": 0.0, "absorption_of_a_small_sphere_in_water_um2_per_um3": {"400 to 700 nm": 20, "700 to 1350 nm": 6.5}, "mean_interband_ε2_from_800_to_2500_nm": 20}, "ground_state": {"method": "r²SCAN+rVV10", "program": "dft", "energy_above_hull_meV_per_atom": 7, "magnetic_order": "ferromagnetic", "kind_of_order_is_decided_in_this_method": false}, "notes_on_the_results": {"notes": ["The free electrons' plasma energy is 2.31 eV (2.6 across c and 1.6 along c). The plasmon is given for light polarised across c, where the crystal conducts best. That polarisation's ε₁ first rises through zero at 0.47 eV, but with an ε₂ of 22 that is too damped to count as a plasmon. The lowest zero that is sharp, or has little loss, is the plasmon at 6.91 eV. By axis, the lowest plasmons are: 6.91 eV (a zero at 0.47 eV is too damped) across c and 7.92 eV (a zero at 0.28 eV is too damped) along c.", "Up to 8 eV, the mean ε₂ of the transitions between bands has a local peak of 25 at 1.0 eV. For light polarised across c, the ε₂ of the transitions between bands is already over 1 at 0.3 eV, the lowest energy that is looked at, so no onset is given. A clear window, in which it stays under 1 just above the plasmon, is looked for only where the plasmon lies under 5 eV.", "At 633 nm, by axis, ε is −1.5 + 14i across c and 5.2 + 9.0i along c. Depending on the polarisation, it reflects 50% across c and 34% along c, a contrast of 16 points.", "The absorption of a small sphere of it in water has no strong, clear peak between 0.5 and 5 eV, but rises to 122 μm² per μm³ by 5 eV. The sphere's plasmon needs ε₁ near −3.5 and a small ε₂.", "From 3.23 eV to 4.52 eV, ε₁ is negative for one polarisation and positive for another, and that is the widest of several such stretches. But to count as hyperbolic it has to be larger in size than ε₂ in both, and no such range is 0.05 eV wide. Within that stretch it comes nearest at 3.88 eV, where ε is −3.8 + 5.3i across c and 2.1 + 6.2i along c.", "The remaining notes are on the crystal's structure and ground state.", "The magnetic order is undecided, since a rougher run with opposed spins, which are slight within the atomic spheres, ended near or below parallel spins and wasn't followed up. DFT often gives a metal weak moments that the real one lacks, so this one's may not be real."]}, "run_times": {"this_property": ["r²SCAN+rVV10 single point with independent-particle optics (4 atoms, 2,048 k-points, 84 bands, k·p interpolation between the k-points, spin-polarised): 81 s on 16 vCPUs (AMD EPYC)."]}}